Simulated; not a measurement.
{"formula": "TaCoAl2", "space_group": "P4/mmm", "property": "relaxed structure and formation energy", "method": {"name": "r²SCAN", "program": "dft", "known_error": "On magnetic metals in our tests, it missed measured formation enthalpies by 0.08 eV per atom and volumes by 2% on average. Its competing phases and elements may have used any of our builds. Put on one zero, their energies agreed within 0.13 meV per atom in nine of ten, but about one magnetic run in fifty ended in another state."}, "notes": ["A learned potential took the relaxation's first steps, and DFT finished it. No distortion of lower symmetry was looked for, except any that an order of spins or orbitals brings, so the crystal may be unstable against one.", "The values with spin–orbit coupling rest on a further run, with no atom moved and the spins started along c. All the others leave it out.", "The hull is built from a list of measured and predicted phases of these elements, in the same method. Most of those were relaxed by a learned potential and then loosely by DFT, which in a few left the potential's cell as it was.", "In our tests the cohesive energies of 22 transition metals missed by 0.4 eV per atom on average, and a compound carries its elements' errors in proportion.", "The states at the Fermi level are averaged over about 0.1 eV.", "The formation energy is relative to bcc Ta, ferromagnetic fcc Co (lower in r²SCAN than its usual form) and fcc Al.", "Our list of phases has no other structure of this formula, so none was compared.", "r²SCAN puts the magnetic metals Cr, Fe and Co too low in energy beside many of their compounds, so one that has been made can seem unstable, most of all where that element is among its competing phases. In our tests, the formation energies of CoSb, Co₂P, Zr₂Co, HfCo₂, FeGe, FeSi and Cr₃Si lay about 0.1 to 0.2 eV per atom above measured ones, but those of Pt's alloys with Cr or Fe (CrPt₃, FePt, FePt₃ and Fe₃Pt) lay about as far below.", "r²SCAN can give a metal moments that are too large, or that the real one lacks, and can choose the wrong order."], "values": {"formation_energy_eV_per_atom": -0.419, "energy_above_hull_meV_per_atom": 42, "cohesive_energy_eV_per_atom": 5.39, "band_gap_eV": 0.0, "states_at_fermi_level_per_eV_per_atom": 0.45, "unenhanced_sommerfeld_coefficient_mJ_per_K2_per_mol_of_atoms": 1.05, "density_g_per_cm3": 8.78, "volume_Å3_per_atom": 13.89, "magnetic_order": "antiferromagnetic", "kind_of_order_is_decided_in_this_method": true, "net_moment_μB_per_formula_unit": 0.0, "formation_energy_with_spin_orbit_eV_per_atom": -0.418, "band_gap_with_spin_orbit_eV": 0.0, "states_at_fermi_level_with_spin_orbit_per_eV_per_atom": 0.44, "dimensions_of_bonding": 3, "is_polar": false, "nearest_neighbours_Å": {"Co–Al": 2.44, "Ta–Ta": 2.86}, "neighbours": {"Ta": "4 Ta at 2.86 Å and 8 Al at 2.86 Å [cuboctahedron]", "Co": "8 Al at 2.44 Å and 4 Co at 2.86 Å [distorted cuboctahedron]", "Al": "4 Co at 2.44 Å, 5 Al (1 at 2.75 and 4 at 2.86 Å) and 4 Ta at 2.86 Å"}, "shortest_distances_of_other_pairs_Å": {"Ta–Co": 3.4}, "lowest_mixture_of_other_formulas": [{"formula": "Ta2CoAl3", "space_group": "P6_3/mmc", "share_of_atoms": 0.75, "formation_energy_eV_per_atom": -0.436, "structure_is_from": "OQMD"}, {"formula": "CoAl", "space_group": "Pm-3m", "share_of_atoms": 0.25, "formation_energy_eV_per_atom": -0.537, "structure_is_from": "the Materials Project"}], "energy_above_that_mixture_meV_per_atom": 42}, "structure": {"cell": {"a": 2.856, "c": 6.809}, "sites": [["Ta", "1a", 0, 0, 0], ["Co", "1b", 0, 0, 0.5], ["Al", "2h", 0.5, 0.5, 0.2979]], "relaxed_in": "r²SCAN", "before_relaxation": {"source": "a calculated one from the Alexandria database", "space_group": "P4/mmm", "cell": {"a": 2.863, "c": 6.887}, "sites": [["Ta", "1a", 0, 0, 0], ["Co", "1b", 0, 0, 0.5], ["Al", "2h", 0.5, 0.5, 0.2952]]}}, "notes_on_the_results": {"notes": ["The relaxed crystal is itself among the listed phases, one from Alexandria."]}, "run_times": {"relaxation_and_ground_state": ["The learned potential PET-OMat, first guess at the structure, which DFT may not use (4 atoms): 8 s on 4 vCPUs (AMD EPYC).", "r²SCAN single point, 7 runs: from 5 s (4 atoms, 576 k-points, light settings) to 17 s (8 atoms, 288 k-points, spin-polarised, light settings) on 4 vCPUs, summing to 81 s.", "r²SCAN single point, 6 runs (spin-polarised): from 13 s (16 atoms, 144 k-points, light settings) to 36 s (16 atoms, 1,152 k-points) on 16 vCPUs (AMD EPYC), summing to 2.0 min.", "r²SCAN relaxation (4 atoms, 648 k-points, spin-polarised, 5 steps): 13 s on 4 vCPUs (AMD EPYC).", "r²SCAN relaxation, 4 runs (spin-polarised): from 10 s (8 atoms, 360 k-points, 5 steps) to 17 s (4 atoms, 3,888 k-points, 5 steps) on 16 vCPUs (AMD EPYC), summing to 52 s.", "r²SCAN single point, 2 runs (8 atoms, 288 k-points, spin-polarised, light settings): 40 to 55 s each on 4 vCPUs (AMD EPYC).", "r²SCAN single point with band energies (8 atoms, 2,304 k-points, bands at 213 k-points, spin-polarised): 25 s on 16 vCPUs (AMD EPYC).", "r²SCAN single point with density of states (8 atoms, 200 k-points, 1,600-point k-mesh for the density of states, spin-polarised): 11 s on 16 vCPUs (AMD EPYC).", "r²SCAN+SOC single point with density of states (8 atoms, 200 k-points, 1,600-point k-mesh for the density of states): 21 s on 16 vCPUs (AMD EPYC).", "Together these used 75 vCPU-minutes."]}}